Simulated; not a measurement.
{"material": "amorphous SiO₂/largely crystalline HfO₂ with an oxide layer of 50% Ga and 50% Sn, at 3.6×10¹⁴ cations/cm²", "family": "thinner and thicker dipole layers between amorphous silica and largely crystalline hafnia", "design": {"dopant": "Sn", "codopant": "Ga", "share": 50, "cations": 4}, "added_cations_1e14_per_cm2": {"Ga": 1.81, "Sn": 1.81}, "method": "Learned potentials made this structure. NEP89 quenched the two films, and PET-MAD relaxed them, and then, with every mass set to 25 u, melted the middle of the stack at 5000 K, held it at 3200 K for 4.5 ps, cooled it to 1400 K in 9 ps and then to 100 K, and relaxed it. r²SCAN at 500 eV (PAW, Γ point, dipole correction) then relaxed it for up to 12 steps, towards 0.12 eV/Å. Atoms tagged 0 stayed where the potentials put them, and those tagged 2 moved as one body. The undoped stacks' and crystalline oxides' values were calculated beforehand in the DFT code, with the same PAW files. A threshold shift is the vacuum step of a blank, which is the same stack with a layer of HfO₂, less this stack's. The blank's layer has as many cations as this one. What HSE06 adds to the blank is taken from a blank with eight. No cell was tested for whether bonds still join the silica to the hafnia.", "check_against_measurements": "At this dose the method failed its check. With La, Al and Y, mean shifts from the blank were 0.165 V off, where predicting no shift gives 0.166, though the three came out in the measured order. From the stack with no layer, which wasn't the check's zero, they were 0.05 V off. The measured values were interpolated or scaled from other doses, and the other elements and quantities are unchecked at this one. No measured shift was compared for Ga. No measured shift was compared for Sn.", "limits": "There is no silicon channel, gate metal or fixed charge, and the layer was put at the interface by hand. The potentials have no explicit long-range electrostatics. PET-MAD's energies favour large dipoles more than r²SCAN's do, so it probably exaggerates differences between layers. The slab's free faces can set its gap. The melt's height is fixed by an assumed volume for each oxide, which the added thickness mostly repeats.", "note": "This is one small glass. Its step scatters from glass to glass by 0.6 to 1.2 V, depending on the layer, so only the mean of many is a prediction. A state's shares are as the DFT code divides it among the atoms, and another division would give other shares.", "zero_of_the_shifts": "The blank only adds HfO₂ to HfO₂, which should shift nothing, yet its vacuum step lies 0.21 ± 0.05 V from that of the stack with no layer, for an unknown cause. So the zero of these shifts is unsure by about that much, and those from the blank were mostly more negative than the measured ones.", "threshold_shift_of_all_cells_V": {"mean": 0.028, "standard_error": 0.079, "cells": 119, "mean_from_the_stack_with_no_layer": 0.277}, "r2SCAN": {"vacuum_step_hafnia_less_silica_eV": -1.488, "slab_gap_eV": 3.083, "highest_filled_state_shares": {"O": 0.96, "Si": 0.0, "Hf": 0.03, "Sn": 0.01, "Ga": 0.0}, "lowest_empty_state_shares": {"O": 0.54, "Si": 0.01, "Hf": 0.1, "Sn": 0.34, "Ga": 0.01}, "threshold_shift_V": -0.391, "largest_force_left_eV_per_angstrom": 0.067, "dopants": {"Ga": {"effective_coordination_number": 3.55, "oxygen_bond_angstrom": 1.843, "share_of_its_oxygens_on_Si": 0.43, "share_of_its_oxygens_on_Hf": 0.71}, "Sn": {"effective_coordination_number": 4.84, "oxygen_bond_angstrom": 2.043, "share_of_its_oxygens_on_Si": 0.0, "share_of_its_oxygens_on_Hf": 0.89}}, "Si_O_Si_bridges": 43, "oxygens_on_one_Si": 10, "O_O_bonds": 0}, "structure_from_the_learned_potentials": {"cell_angstrom": [10.5, 10.5, 28.0], "elements": "O Si Si O O Si Si O O Si O O O O O O Si Si O O O O O Si O O O O O Si O O Si Si Si O O O O O Si O Si O O Si O Si O O O O O O Si Si Si O Si O Si O O O O O Si Si Si O O O O O Hf O O O O O Hf O Hf O Hf O O O O Hf O O O O O Hf O Hf Hf O Hf O O Hf Hf O O O O Hf O O Hf O O Hf Hf O Hf Hf O Hf Hf O O O Hf O O O O Hf O Hf O O Hf Hf O O O O O O Sn O O O Ga O O Ga O Sn O", "tags": "10001001011011011111001100001111101001110010110010011001110010110010011122221221212122121122222112222121121211221221121211111121211221122211111111111111111", "positions_angstrom": [[1.624, 3.406, 10.858], [0.858, 0.258, 6.66], [0.683, 7.931, 6.312], [0.767, 7.976, 7.942], [6.3, 3.415, 12.376], [5.648, 7.048, 6.566], [1.409, 3.101, 6.725], [2.7, 4.794, 12.859], [6.904, 7.275, 5.514], [7.459, 2.255, 12.337], [2.657, 0.064, 12.674], [8.52, 2.298, 8.187], [3.625, 3.325, 17.591], [1.103, 2.351, 16.788], [2.857, 6.079, 8.031], [5.156, 0.449, 11.544], [1.666, 4.835, 11.599], [1.878, 1.663, 15.493], [9.221, 7.616, 11.114], [2.1, 8.418, 9.824], [10.346, 3.455, 6.466], [1.143, 9.414, 5.778], [3.845, 2.494, 12.433], [9.276, 9.225, 11.259], [4.306, 6.373, 5.91], [8.108, 4.556, 6.966], [7.948, 8.412, 7.599], [8.141, 2.042, 5.714], [7.746, 9.789, 11.514], [8.07, 2.868, 9.61], [8.191, 5.342, 11.688], [2.029, 5.972, 10.544], [5.3, 7.036, 11.02], [8.178, 8.204, 5.978], [6.141, 9.707, 11.138], [1.36, 10.481, 8.182], [1.685, 6.778, 5.784], [2.926, 1.281, 10.268], [6.181, 9.599, 9.525], [3.294, 6.386, 16.169], [8.206, 0.493, 6.268], [6.148, 6.028, 7.714], [9.35, 4.221, 11.764], [6.993, 0.261, 7.362], [0.179, 4.996, 12.19], [3.301, 3.501, 13.637], [1.627, 2.932, 8.312], [8.802, 3.104, 6.791], [10.092, 9.642, 9.888], [5.395, 8.51, 7.296], [6.852, 3.969, 9.217], [9.373, 3.576, 10.257], [4.285, 7.196, 9.795], [9.749, 0.4, 6.782], [2.838, 5.842, 6.438], [2.56, 2.781, 9.689], [8.229, 6.502, 10.566], [5.418, 8.43, 11.857], [6.639, 9.308, 8.031], [1.596, 1.596, 6.092], [3.592, 0.956, 11.742], [2.412, 4.269, 6.152], [5.018, 5.668, 11.778], [7.507, 1.836, 10.737], [9.667, 7.594, 5.788], [8.064, 9.692, 5.273], [2.748, 6.93, 9.46], [0.899, 9.18, 9.033], [7.376, 5.182, 8.283], [8.58, 5.944, 9.078], [0.826, 0.593, 14.947], [3.989, 3.592, 9.717], [4.563, 6.525, 20.916], [4.232, 8.274, 22.727], [3.084, 10.025, 22.301], [7.041, 4.775, 22.68], [5.933, 6.482, 16.939], [9.486, 8.278, 22.724], [7.084, 10.028, 20.721], [0.556, 8.183, 19.131], [0.42, 1.275, 21.194], [8.374, 1.242, 18.821], [5.677, 4.774, 21.202], [8.588, 6.762, 16.798], [3.087, 3.024, 22.298], [1.789, 4.78, 22.677], [8.889, 2.896, 16.903], [7.09, 6.519, 20.719], [5.507, 9.94, 17.17], [9.928, 8.38, 17.239], [4.56, 3.025, 20.908], [4.558, 10.028, 20.916], [9.811, 6.528, 20.911], [1.788, 1.275, 22.667], [9.485, 4.78, 22.727], [9.843, 1.146, 17.393], [7.715, 4.573, 15.086], [8.34, 6.525, 22.304], [5.675, 1.277, 21.206], [9.483, 1.271, 22.722], [8.338, 3.026, 22.309], [5.944, 4.631, 18.879], [1.835, 3.029, 20.714], [4.593, 1.324, 17.391], [7.375, 3.033, 18.483], [7.09, 3.025, 20.723], [3.057, 1.066, 18.672], [9.811, 3.029, 20.919], [1.124, 4.734, 18.975], [1.189, 9.526, 13.713], [9.804, 10.025, 20.906], [7.044, 8.275, 22.673], [9.246, 4.905, 16.296], [1.835, 10.022, 20.714], [1.839, 6.524, 20.714], [1.875, 6.666, 18.647], [7.383, 6.515, 18.485], [4.229, 1.279, 22.727], [7.222, 10.014, 18.531], [3.087, 6.524, 22.302], [4.542, 3.876, 14.624], [6.438, 3.199, 14.728], [1.894, 2.895, 18.623], [5.848, 8.211, 19.038], [2.921, 8.628, 18.203], [0.645, 10.065, 17.465], [0.426, 4.779, 21.2], [0.224, 8.388, 15.291], [1.791, 8.277, 22.671], [2.084, 2.846, 14.419], [8.593, 10.07, 16.937], [8.338, 10.024, 22.303], [7.041, 1.279, 22.682], [4.625, 8.047, 17.466], [0.672, 6.659, 17.091], [4.231, 4.771, 22.721], [0.424, 8.278, 21.196], [5.673, 8.276, 21.202], [0.485, 1.492, 19.115], [5.892, 1.337, 19.028], [8.356, 8.312, 18.758], [3.835, 6.308, 18.585], [3.335, 1.048, 15.855], [6.112, 2.704, 16.715], [1.475, 6.687, 15.161], [2.207, 7.799, 13.722], [0.26, 5.129, 15.07], [8.884, 2.992, 12.701], [5.033, 3.974, 11.149], [8.46, 4.799, 18.431], [6.748, 7.012, 10.302], [1.911, 10.063, 18.788], [10.176, 9.643, 12.501], [4.564, 5.017, 17.262], [7.085, 1.542, 13.742]]}, "structure_after_r2SCAN": {"cell_angstrom": [10.5, 10.5, 28.0], "elements": "O Si Si O O Si Si O O Si O O O O O O Si Si O O O O O Si O O O O O Si O O Si Si Si O O O O O Si O Si O O Si O Si O O O O O O Si Si Si O Si O Si O O O O O Si Si Si O O O O O Hf O O O O O Hf O Hf O Hf O O O O Hf O O O O O Hf O Hf Hf O Hf O O Hf Hf O O O O Hf O O Hf O O Hf Hf O Hf Hf O Hf Hf O O O Hf O O O O Hf O Hf O O Hf Hf O O O O O O Sn O O O Ga O O Ga O Sn O", "tags": "10001001011011011111001100001111101001110010110010011001110010110010011122221221212122121122222112222121121211221221121211111121211221122211111111111111111", "positions_angstrom": [[1.633, 3.394, 10.855], [0.858, 0.258, 6.66], [0.683, 7.931, 6.312], [0.767, 7.976, 7.942], [6.281, 3.365, 12.349], [5.648, 7.048, 6.566], [1.409, 3.101, 6.725], [2.662, 4.769, 12.86], [6.904, 7.275, 5.514], [7.493, 2.245, 12.305], [2.633, 0.005, 12.647], [8.52, 2.298, 8.187], [3.419, 3.123, 17.401], [0.879, 2.214, 16.604], [2.857, 6.079, 8.031], [5.134, 0.436, 11.538], [1.67, 4.836, 11.565], [1.668, 1.543, 15.322], [9.211, 7.618, 11.085], [2.086, 8.421, 9.839], [10.346, 3.455, 6.466], [1.143, 9.414, 5.778], [3.826, 2.442, 12.469], [9.241, 9.226, 11.193], [4.306, 6.373, 5.91], [8.108, 4.556, 6.966], [7.948, 8.412, 7.599], [8.141, 2.042, 5.714], [7.722, 9.778, 11.485], [8.081, 2.873, 9.602], [8.171, 5.344, 11.681], [2.067, 5.96, 10.52], [5.289, 7.037, 11.014], [8.178, 8.204, 5.978], [6.118, 9.698, 11.132], [1.36, 10.481, 8.182], [1.685, 6.778, 5.784], [2.914, 1.267, 10.27], [6.161, 9.594, 9.519], [2.955, 6.233, 16.0], [8.206, 0.493, 6.268], [6.148, 6.028, 7.714], [9.351, 4.242, 11.738], [6.993, 0.261, 7.362], [0.174, 5.053, 12.1], [3.209, 3.447, 13.622], [1.627, 2.932, 8.312], [8.802, 3.104, 6.791], [10.053, 9.639, 9.826], [5.395, 8.51, 7.296], [6.852, 3.969, 9.217], [9.376, 3.6, 10.233], [4.285, 7.225, 9.786], [9.749, 0.4, 6.782], [2.838, 5.842, 6.438], [2.561, 2.765, 9.682], [8.215, 6.502, 10.557], [5.407, 8.42, 11.864], [6.639, 9.308, 8.031], [1.596, 1.596, 6.092], [3.57, 0.927, 11.741], [2.412, 4.269, 6.152], [5.01, 5.655, 11.755], [7.533, 1.822, 10.714], [9.667, 7.594, 5.788], [8.064, 9.692, 5.273], [2.752, 6.943, 9.447], [0.899, 9.18, 9.033], [7.376, 5.182, 8.283], [8.575, 5.948, 9.074], [0.588, 0.498, 14.787], [3.992, 3.569, 9.711], [4.313, 6.311, 20.687], [3.983, 8.06, 22.498], [2.835, 9.811, 22.072], [6.792, 4.561, 22.451], [5.648, 6.31, 16.698], [9.236, 8.064, 22.495], [6.835, 9.814, 20.492], [0.295, 7.938, 18.89], [0.171, 1.061, 20.965], [8.14, 1.035, 18.585], [5.428, 4.56, 20.973], [8.306, 6.607, 16.604], [2.838, 2.81, 22.069], [1.54, 4.566, 22.448], [8.706, 2.758, 16.749], [6.841, 6.305, 20.49], [5.251, 9.737, 16.959], [9.674, 8.187, 17.063], [4.311, 2.811, 20.679], [4.309, 9.814, 20.687], [9.562, 6.314, 20.682], [1.538, 1.061, 22.438], [9.235, 4.566, 22.498], [9.617, 0.962, 17.158], [7.532, 4.458, 15.042], [8.091, 6.311, 22.075], [5.426, 1.063, 20.976], [9.233, 1.057, 22.493], [8.089, 2.812, 22.08], [5.716, 4.436, 18.61], [1.585, 2.815, 20.485], [4.376, 1.124, 17.207], [7.179, 2.858, 18.295], [6.841, 2.812, 20.494], [2.836, 0.861, 18.484], [9.561, 2.815, 20.69], [0.87, 4.513, 18.754], [1.134, 9.429, 13.601], [9.555, 9.811, 20.677], [6.794, 8.061, 22.444], [9.128, 4.784, 16.212], [1.585, 9.808, 20.484], [1.59, 6.31, 20.485], [1.615, 6.432, 18.397], [7.106, 6.328, 18.266], [3.98, 1.066, 22.497], [6.985, 9.818, 18.305], [2.837, 6.31, 22.073], [4.409, 3.827, 14.682], [6.334, 3.068, 14.658], [1.685, 2.693, 18.424], [5.593, 7.999, 18.812], [2.657, 8.405, 18.0], [0.408, 9.876, 17.285], [0.176, 4.565, 20.97], [0.107, 8.242, 15.149], [1.542, 8.063, 22.442], [1.951, 2.773, 14.316], [8.367, 9.863, 16.718], [8.089, 9.81, 22.074], [6.792, 1.065, 22.452], [4.365, 7.856, 17.246], [0.318, 6.349, 16.88], [3.982, 4.557, 22.492], [0.175, 8.065, 20.967], [5.424, 8.062, 20.973], [0.251, 1.305, 18.891], [5.655, 1.109, 18.832], [8.1, 8.129, 18.576], [3.581, 6.065, 18.364], [3.095, 0.855, 15.674], [5.944, 2.433, 16.558], [1.214, 6.505, 14.919], [1.968, 7.615, 13.478], [0.004, 4.951, 14.806], [8.904, 3.001, 12.667], [5.075, 3.98, 11.094], [8.245, 4.649, 18.3], [6.735, 7.015, 10.296], [1.692, 9.872, 18.572], [10.153, 9.67, 12.409], [4.302, 4.829, 16.978], [7.122, 1.476, 13.668]]}, "run_times": ["melt and quench of 2 cells with the learned potential PET-MAD, 64 runs (155 atoms): 1,915 to 4,981 s each on 4 vCPUs (AMD EPYC, Intel Xeon).", "r²SCAN relaxation, 128 runs (155 atoms): 108 to 999 s each on 16 vCPUs (AMD EPYC, Intel Xeon).", "HSE06 single point, 4 runs (155 atoms): 549 to 798 s each on 16 vCPUs (AMD EPYC, Intel Xeon)."]}